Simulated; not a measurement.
{"formula": "Ca2GaTaO6", "space_group": "C2/m", "property": "relaxed structure and formation energy", "method": {"name": "r²SCAN", "program": "dft", "known_error": "On oxides and halides in our tests, it missed measured formation enthalpies by 0.07 eV per atom and volumes by 1% on average. Its competing phases and elements may have used any of our builds. Put on one zero, their energies agreed within 0.13 meV per atom in nine of ten, but about one magnetic run in fifty ended in another state."}, "notes": ["A learned potential took the relaxation's first steps, and DFT finished it. No distortion of lower symmetry was looked for, except any that an order of spins or orbitals brings, so the crystal may be unstable against one.", "The values with spin–orbit coupling rest on a further run, with no atom moved. All the others leave it out.", "The hull is built from a list of measured and predicted phases of these elements, in the same method. Most of those were relaxed by a learned potential and then loosely by DFT, which in a few left the potential's cell as it was.", "In our tests the cohesive energies of 22 transition metals missed by 0.4 eV per atom on average, and a compound carries its elements' errors in proportion.", "A label such as O1 counts that element's sites, in the structure's order.", "The formation energy is relative to fcc Ca, α-Ga, bcc Ta and O₂ molecules.", "In a wide-gap oxide of Ti, V, Nb, Ta, Mo or W, the gap in r²SCAN is typically 0 to 15% below the measured edge of absorption, by our tests."], "values": {"formation_energy_eV_per_atom": -3.032, "energy_above_hull_meV_per_atom": 15, "cohesive_energy_eV_per_atom": 6.23, "band_gap_eV": 4.62, "gap_is_direct": true, "least_direct_gap_eV": 4.62, "density_g_per_cm3": 6.14, "volume_Å3_per_atom": 11.53, "magnetic_order": "none", "formation_energy_with_spin_orbit_eV_per_atom": -3.031, "band_gap_with_spin_orbit_eV": 4.59, "least_direct_gap_with_spin_orbit_eV": 4.59, "dimensions_of_bonding": 3, "is_polar": false, "nearest_neighbours_Å": {"Ga–O": 1.97, "Ta–O": 1.98, "Ca–O": 2.32}, "neighbours": {"Ca": "11 O (5 at 2.32 to 2.43 and 6 at 2.80 to 3.05 Å) [1 more O at 3.15 Å]", "Ga": "6 O (4 at 1.97 and 2 at 1.99 Å) [GaO₆ octahedron]", "Ta": "6 O at 1.98 Å [TaO₆ octahedron]", "O1": "1 Ta at 1.98 Å, 1 Ga at 1.99 Å (Ta–O–Ga 151°) and 3 Ca (1 at 2.32 and 2 at 2.80 Å)", "O2": "1 Ga at 1.97 Å, 1 Ta at 1.98 Å (Ga–O–Ta 158°) and 4 Ca (2 at 2.43, 1 at 3.03 and 1 at 3.05 Å)"}, "shortest_distances_of_other_pairs_Å": {"Ca–Ga": 3.28, "Ca–Ta": 3.28, "Ca–Ca": 3.76, "Ga–Ta": 3.85}, "lowest_mixture_of_other_formulas": [{"formula": "Ca4Ta2O9", "space_group": "P2_1/c", "share_of_atoms": 0.562, "formation_energy_eV_per_atom": -3.342, "structure_is_from": "the Materials Project"}, {"formula": "CaGa4O7", "space_group": "C2/c", "share_of_atoms": 0.3, "formation_energy_eV_per_atom": -2.306, "structure_is_from": "the Materials Project"}, {"formula": "Ca2Ta2O7", "space_group": "P2_1", "share_of_atoms": 0.138, "formation_energy_eV_per_atom": -3.328, "structure_is_by_analogy": true}], "energy_above_that_mixture_meV_per_atom": -3}, "structure": {"cell": {"a": 9.424, "b": 5.478, "c": 5.473, "beta": 125.26}, "sites": [["Ca", "4i", 0.251, 0, 0.7656], ["Ga", "2a", 0, 0, 0], ["Ta", "2d", 0, 0.5, 0.5], ["O", "4i", 0.2507, 0, 0.341], ["O", "8j", 0.049, 0.2492, 0.7993]], "relaxed_in": "r²SCAN", "before_relaxation": {"source": "a calculated one, made by putting other elements into a structure from the Materials Project or the Crystallography Open Database and relaxing it with the learned potential PET-OMat", "space_group": "C2/m", "cell": {"a": 9.548, "b": 5.539, "c": 5.537, "beta": 125.44}, "sites": [["Ca", "4i", 0.2508, 0, 0.7663], ["Ga", "2a", 0, 0, 0], ["Ta", "2d", 0, 0.5, 0.5], ["O", "4i", 0.2519, 0, 0.3451], ["O", "8j", 0.0509, 0.2498, 0.8001]]}}, "notes_on_the_results": {"notes": ["Through its 11 O, Ca shares faces with 4 Ca, 3 Ga and 3 Ta, edges with 2 Ca, 1 Ga and 1 Ta, and corners with 10 Ca. Through its 6 O, Ga shares faces with 6 Ca, edges with 2 Ca, and corners with 6 Ta. Through its 6 O, Ta shares faces with 6 Ca, edges with 2 Ca, and corners with 6 Ga.", "The crystal lies 15 meV per atom above another structure of this formula, one from our own calculations in space group P2_1/c. That structure has a formation energy of −3.048 eV per atom and 11.5 Å³ per atom, and is listed with 20 atoms in its primitive cell. On its own mesh of k-points, that structure's gap is 5.0 eV in r²SCAN.", "No moments survive from a start with parallel spins.", "The band gap is direct, at the zone-boundary point k = (1, 0, 0). Here k is in the reciprocal axes of the conventional cell."]}, "run_times": {"relaxation_and_ground_state": ["The learned potential PET-MAD, first guess at the structure, which DFT may not use (10 atoms): 11 s on 4 vCPUs (AMD EPYC).", "r²SCAN single point, 3 runs (10 atoms): from 3 s (60 k-points) to 8 s (72 k-points, spin-polarised) on 4 vCPUs, summing to 18 s.", "r²SCAN relaxation (10 atoms, 72 k-points, 5 steps): 20 s on 4 vCPUs (Intel Xeon).", "r²SCAN single point with band energies, 2 runs (10 atoms, 72 k-points): 9 s (bands at 143 k-points) and 11 s (bands at 21 k-points) on 4 vCPUs.", "r²SCAN+SOC single point with band energies (10 atoms, 60 k-points, bands at 10 k-points): 9 s on 4 vCPUs (AMD EPYC 9R45).", "Together these used 5.2 vCPU-minutes."]}}